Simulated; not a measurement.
{"formula": "PbHgF4", "space_group": "I4/mcm", "property": "effective masses", "method": {"name": "r²SCAN without spin–orbit coupling or phonons, as the bare bands' conductivity masses, averaged over each edge's carriers at 300 K", "program": "The DFT code and BoltzTraP2 26.3.1", "known_error": "We have no test on bands as narrow as its holes', whose masses depend strongly on the functional, and whose real carriers often hop as small polarons, while in our tests the electrons' masses of 12 semiconductors were 8% off HSE06's."}, "notes": ["A carrier's mass is the harmonic mean over directions.", "The distance to the next band is the least at one k-point, among the states within 0.1 eV of the edge.", "Spin–orbit coupling on its heavy atoms can change the masses markedly.", "Coordinates of k are in the reciprocal axes of the conventional cell.", "The remaining notes are on the crystal's structure and ground state.", "Without spin–orbit coupling, the gap in r²SCAN of a halide of Tl or Pb is typically about 10% too narrow."], "caution": "Some of these results are doubtful; see the notes after them.", "values": {"electron_mass_mₑ": 0.6, "electron_masses_by_direction_mₑ": {"in the ab plane": 0.61, "along c": 0.57}, "electron_density_of_states_mass_mₑ": 0.58, "effective_density_of_conduction_states_at_300_K_per_cm3": 1.1e+19, "conduction_bottom_at": "zone-boundary point k = (0, 0, 1)", "distance_to_the_next_conduction_band_eV": 2.09, "hole_mass_mₑ": 3.6, "hole_masses_by_direction_mₑ": {"in the ab plane": 4.3, "along c": 2.7}, "hole_density_of_states_mass_mₑ": 7.2, "effective_density_of_valence_states_at_300_K_per_cm3": 4.9e+20, "valence_top_at": "zone-boundary point k = (0.5, 0.5, 0)", "distance_to_the_next_valence_band_eV": 0.14}, "structure": {"cell": {"a": 5.745, "c": 11.531}, "sites": [["Pb", "4a", 0, 0, 0.25], ["Hg", "4d", 0, 0.5, 0], ["F", "16l", 0.2264, 0.7264, 0.1202]], "relaxed_in": "r²SCAN", "starting_structure": "a calculated one, made by putting other elements into a structure from the Materials Project or the Crystallography Open Database and relaxing it with the learned potential PET-OMat"}, "ground_state": {"method": "r²SCAN", "program": "dft", "energy_above_hull_meV_per_atom": 2, "magnetic_order": "none"}, "notes_on_the_results": {"notes": ["HSE06 puts the valence top at zone-boundary point k = (0, 0, 1), so the holes' masses may differ from these."]}, "run_times": {"this_property": ["r²SCAN single point with band energies, 2 runs (12 atoms, 75 k-points): 6 s (bands at 1 k-point) and 14 s (bands at 30 k-points) on 4 vCPUs (Intel Xeon).", "r²SCAN single point with band energies, 5 runs (12 atoms, 75 k-points): from 5 s (bands at 179 k-points) to 17 s (bands at 320 k-points) on 16 vCPUs, summing to 56 s.", "BoltzTraP2, band interpolation and Boltzmann transport (12 atoms, 3 bands, 615 irreducible k-points): 15 s on 4 vCPUs (AMD EPYC).", "Together these used 17 vCPU-minutes."]}}